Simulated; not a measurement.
{"formula": "YCoP", "space_group": "I4_1md", "property": "relaxed structure and formation energy", "method": {"name": "r²SCAN", "program": "dft", "known_error": "On magnetic metals in our tests, it missed measured formation enthalpies by 0.08 eV per atom and volumes by 2% on average. Its competing phases and elements may have used any of our builds. Put on one zero, their energies agreed within 0.13 meV per atom in nine of ten, but about one magnetic run in fifty ended in another state."}, "notes": ["A learned potential took the relaxation's first steps, and DFT finished it. No distortion of lower symmetry was looked for, except any that an order of spins or orbitals brings, so the crystal may be unstable against one.", "The hull is built from a list of measured and predicted phases of these elements, in the same method. Most of those were relaxed by a learned potential and then loosely by DFT, which in a few left the potential's cell as it was.", "In our tests the cohesive energies of 22 transition metals missed by 0.4 eV per atom on average, and a compound carries its elements' errors in proportion.", "The states at the Fermi level are averaged over about 0.1 eV.", "The formation energy is relative to hcp Y (ferromagnetic in r²SCAN, unlike the real metal; the moments lower that metal by about 40 meV per Y atom), ferromagnetic fcc Co (lower in r²SCAN than its usual form) and black P (measured enthalpies usually start from red P or else from white P, which lies higher).", "r²SCAN puts the magnetic metals Cr, Fe and Co too low in energy beside many of their compounds, so one that has been made can seem unstable, most of all where that element is among its competing phases. In our tests, the formation energies of CoSb, Co₂P, Zr₂Co, HfCo₂, FeGe, FeSi and Cr₃Si lay about 0.1 to 0.2 eV per atom above measured ones, but those of Pt's alloys with Cr or Fe (CrPt₃, FePt, FePt₃ and Fe₃Pt) lay about as far below.", "r²SCAN can give a metal moments that are too large, or that the real one lacks, and can choose the wrong order."], "caution": "Some of these results are doubtful; see the notes after them.", "structure": {"cell": {"a": 3.898, "c": 13.225}, "sites": [["Y", "4a", 0, 0, 0], ["Co", "4a", 0, 0, 0.4124], ["P", "4a", 0, 0, 0.5811]], "relaxed_in": "r²SCAN", "before_relaxation": {"source": "a calculated one from the Alexandria database", "space_group": "I4_1md", "cell": {"a": 3.892, "c": 13.346}, "sites": [["Y", "4a", 0, 0, 0], ["Co", "4a", 0, 0, 0.4128], ["P", "4a", 0, 0, 0.5807]]}}, "values": {"formation_energy_eV_per_atom": -1.086, "energy_above_hull_meV_per_atom": 163, "cohesive_energy_eV_per_atom": 5.16, "band_gap_eV": 0.0, "states_at_fermi_level_per_eV_per_atom": 0.72, "unenhanced_sommerfeld_coefficient_mJ_per_K2_per_mol_of_atoms": 1.7, "density_g_per_cm3": 5.91, "volume_Å3_per_atom": 16.74, "magnetic_order": "ferromagnetic", "kind_of_order_is_decided_in_this_method": false, "net_moment_μB_per_formula_unit": 0.67, "dimensions_of_bonding": 3, "is_polar": true, "nearest_neighbours_Å": {"Co–P": 2.23, "Y–Co": 2.9}, "neighbours": {"Y": "6 Co (2 at 2.90 and 4 at 2.99 Å) and 6 P at 2.96 Å [YP₆ trigonal prism]", "Co": "3 P at 2.23 Å and 6 Y (2 at 2.90 and 4 at 2.99 Å) [CoP₃ trigonal plane]", "P": "3 Co at 2.23 Å and 6 Y at 2.96 Å"}, "shortest_distances_of_other_pairs_Å": {"Y–Y": 3.84, "Co–Co": 3.84}, "lowest_mixture_of_other_formulas": [{"formula": "YP", "space_group": "Fm-3m", "share_of_atoms": 0.667, "formation_energy_eV_per_atom": -1.872, "structure_is_from": "the Materials Project"}, {"formula": "Co", "share_of_atoms": 0.333}], "energy_above_that_mixture_meV_per_atom": 163}, "notes_on_the_results": {"notes": ["Through its 6 P, Y shares faces with 2 Y, edges with 6 Y and 6 Co, and corners with 12 Y (Y–P–Y 135 to 137°) and 6 Co. Through its 3 P, Co shares edges with 6 Y, and corners with 6 Y and 6 Co (Co–P–Co 119 to 122°).", "Another structure of this formula, one built by analogy with a form of YNiP, in space group P6_3/mmc, lies 7 meV per atom above the crystal.", "The relaxed crystal is itself among the listed phases, one from Alexandria.", "The magnetic order is undecided, since the lowest states are too close to rank with confidence."]}, "run_times": {"relaxation_and_ground_state": ["The learned potential PET-OMat, first guess at the structure, which DFT may not use (6 atoms): 7 s on 4 vCPUs (Intel Xeon).", "r²SCAN single point, 9 runs: from 6 s (6 atoms, 400 k-points, light settings) to 50 s (12 atoms, 200 k-points, spin-polarised, light settings) on 4 vCPUs (AMD EPYC), summing to 3.1 min.", "r²SCAN single point, 8 runs (spin-polarised): from 19 s (12 atoms, 288 k-points, light settings) to 89 s (24 atoms, 128 k-points, light settings) on 16 vCPUs (AMD EPYC), summing to 7.1 min.", "r²SCAN relaxation, 3 runs (spin-polarised): from 13 s (6 atoms, 400 k-points, 6 steps) to 2.4 min (24 atoms, 288 k-points, 4 steps) on 16 vCPUs (AMD EPYC), summing to 3.6 min.", "r²SCAN single point with band energies (6 atoms, 1,152 k-points, bands at 210 k-points, spin-polarised): 16 s on 16 vCPUs (AMD EPYC).", "Together these used 3.1 vCPU-hours."]}}